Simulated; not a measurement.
{"formula": "ZnScF5", "space_group": "C2/c", "property": "effective masses", "method": {"name": "r²SCAN without spin–orbit coupling or phonons, as the bare bands' conductivity masses, averaged over each edge's carriers at 300 K", "program": "The DFT code and BoltzTraP2 26.3.1", "known_error": "In our tests against HSE06 with spin–orbit coupling, r²SCAN's mean masses were 8% off for the electrons of 12 semiconductors and 13% off for the holes of nine, which were mostly too light."}, "notes": ["A carrier's mass is the harmonic mean over directions.", "The distance to the next band is the least at one k-point, among the states within 0.1 eV of the edge.", "The remaining notes are on the crystal's structure and ground state.", "The gap of a halide in r²SCAN is typically 25 to 35% too narrow, by our tests."], "caution": "The crystal's structure or ground state is in some doubt; see the notes after the results.", "structure": {"cell": {"a": 8.631, "b": 6.318, "c": 7.727, "beta": 117.02}, "sites": [["Zn", "4e", 0, 0.5181, 0.25], ["Sc", "4a", 0, 0, 0], ["F", "4e", 0, 0.8875, 0.25], ["F", "8f", 0.0319, 0.3033, 0.4527], ["F", "8f", 0.2448, 0.445, 0.8562]], "relaxed_in": "r²SCAN", "starting_structure": "a calculated one from the Alexandria database"}, "values": {"electron_mass_mₑ": 0.8, "electron_masses_by_direction_mₑ": {"at 6° from the normal to the bc plane": 0.74, "along b": 0.83, "at 6° from c": 0.84}, "electron_density_of_states_mass_mₑ": 0.76, "effective_density_of_conduction_states_at_300_K_per_cm3": 1.7e+19, "conduction_bottom_at": "Γ", "distance_to_the_next_conduction_band_eV": 0.25, "hole_mass_mₑ": 2.7, "hole_masses_by_direction_mₑ": {"normal to the bc plane": 1.4, "along b": 4.0, "along c": 9.0}, "hole_density_of_states_mass_mₑ": 3.4, "effective_density_of_valence_states_at_300_K_per_cm3": 1.5e+20, "valence_top_at": "Γ", "distance_to_the_next_valence_band_eV": 0.24}, "ground_state": {"method": "r²SCAN", "program": "dft", "energy_above_hull_meV_per_atom": 63, "magnetic_order": "none"}, "notes_on_the_results": {"notes": ["The remaining notes are on the crystal's structure and ground state.", "The crystal's relaxation moved far from the starting structure."]}, "run_times": {"this_property": ["r²SCAN single point with band energies, 5 runs (14 atoms, 60 k-points): from 7 s (bands at 84 k-points) to 18 s (bands at 320 k-points) on 16 vCPUs (AMD EPYC), summing to 60 s.", "BoltzTraP2, band interpolation and Boltzmann transport (14 atoms, 5 bands, 480 irreducible k-points): 9 s on 4 vCPUs (AMD EPYC).", "Together these used 17 vCPU-minutes."]}}